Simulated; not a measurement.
{"formula": "SmCdB5O10", "space_group": "P2_1/c", "property": "refractive index and optical absorption", "method": {"name": "r²SCAN by independent particles, moved to HSE06's gap, without excitons, local fields, phonons or spin–orbit coupling", "program": "our DFT code", "known_error": "We have no test with 4f electrons held in the core, and in our tests on 54 other crystals with direct gaps over 1.2 eV, it missed the refractive index measured below the gap by 3% on average."}, "notes": ["The 4f electrons of Sm are held in the core, so every transition from or to them is missing, and the real crystal can absorb light below these onsets.", "The onsets share the error of HSE06's gap. In our tests on 19 crystals other than halides to which it gave over 6 eV, HSE06 missed the measured gap, mostly an edge of absorption, by 0.65 eV on average, and was usually too narrow.", "The remaining notes are on the crystal's structure and ground state.", "Sm is calculated as trivalent, with its 4f electrons held in the core, so their moment and levels are left out. Its PAW file is pslibrary's, regenerated with an added f projector that was set by agreement with VASP.", "Sm's empty 4f level may really lie below the conduction band, and narrow the gap.", "The gap in r²SCAN is usually too narrow, unless a real 4f level lies inside it."], "structure": {"cell": {"a": 8.578, "b": 7.889, "c": 12.588, "beta": 130.53}, "sites": [["Sm", "4e", 0.0479, 0.1792, 0.2375], ["Cd", "4e", 0.4705, 0.5955, 0.8711], ["B", "4e", 0.077, 0.676, 0.5961], ["B", "4e", 0.1471, 0.6054, 0.9901], ["B", "4e", 0.2789, 0.0309, 0.0578], ["B", "4e", 0.3321, 0.5739, 0.2485], ["B", "4e", 0.4699, 0.1763, 0.9049], ["O", "4e", 0.0225, 0.733, 0.9747], ["O", "4e", 0.1041, 0.1155, 0.9256], ["O", "4e", 0.1257, 0.5611, 0.8776], ["O", "4e", 0.1855, 0.7058, 0.2192], ["O", "4e", 0.2164, 0.5317, 0.6372], ["O", "4e", 0.2904, 0.5327, 0.1178], ["O", "4e", 0.306, 0.0822, 0.7977], ["O", "4e", 0.333, 0.6183, 0.5128], ["O", "4e", 0.4139, 0.1683, 0.4191], ["O", "4e", 0.4585, 0.1387, 0.1484]], "relaxed_in": "r²SCAN", "starting_structure": "a measured one from the Crystallography Open Database"}, "values": {"refractive_index_at_long_wavelengths": 1.75, "electronic_permittivity": 3.06, "refractive_index_at_589_nm": 1.76, "refractive_index_at_589_nm_by_polarisation": {"at 8° from a": 1.75, "along b": 1.77, "nearly perpendicular to the ab plane": 1.78}, "birefringence_at_long_wavelengths": 0.032, "birefringence_at_589_nm": 0.034, "abbe_number": 72, "onset_of_direct_absorption_at_1_per_μm_eV": 6.99, "onset_above_band_gap_eV": 0.44, "onset_of_direct_absorption_at_10_per_μm_eV": 7.67, "direct_absorption_at_589_nm_per_μm": 0, "efficiency_of_an_ideal_solar_cell_0.5_μm_thick_by_direct_absorption_percent": 0.0}, "ground_state": {"method": "r²SCAN", "program": "our DFT code", "energy_above_hull_meV_per_atom": 0, "magnetic_order_without_4f_moments": "none"}, "notes_on_the_results": {"notes": ["Every transition is moved up by 1.19 eV, which makes the least direct gap 6.61 eV, as in HSE06. The band gap in HSE06 is 6.56 eV, and without phonons nothing is absorbed between the two.", "The transition across r²SCAN's least direct gap, at Γ, is forbidden or nearly so: its Kane energy 2|p|²/m is under 0.01 eV. The first transition at that point whose mean Kane energy is 1 eV or more lies 1.88 eV higher.", "Direct absorption that is under 1 per μm, but can still matter in a thick piece, begins at the least direct gap of 6.61 eV.", "Some polarisation reaches 1 per μm at 6.96 eV, and at 7.11 eV all of them do, a spread of 0.15 eV. The first polarisation lies at 5° from c and the last at 53° from a, 83° apart.", "Up to 14 eV, the mean ε₂, smoothed by 0.1 eV, has a peak of 3.7 at 10.6 eV."]}, "run_times": {"this_property": ["Our DFT code, HSE06 single point with band energies (68 atoms, 8 k-points, bands at 5 k-points): 9.4 min on 16 vCPUs (AMD EPYC).", "Our DFT code, r²SCAN single point with independent-particle optics (68 atoms, 36 k-points, 18-point k-mesh for the optics, 392 bands, k·p interpolation between the k-points): 80 s on 16 vCPUs (AMD EPYC).", "Our DFT code, r²SCAN single point with independent-particle optics (68 atoms, 36 k-points, 1 k-point for the optics, 129 empty bands): 43 s on 16 vCPUs (AMD EPYC).", "Together these used 3.0 vCPU-hours."]}}